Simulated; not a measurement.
{"series": "Core levels after adsorption of MeOH on monoclinic HfO₂(001)", "what_changes": "how the surface is ended", "about": "These values are gathered from the members' own records, and the series may have further members that aren't given here. A pair of members is compared in the methods that have both. The methods disagree on it if two put it in opposite orders, each by more than any stated margin, and it's otherwise too close to tell if one is within that margin. Signs are counted likewise. A percentage is null where the mean size is within the margin. Agreement between methods doesn't show that they're right.", "quantities": [{"quantity": "O 1s binding energy from the clean face's vacuum level, in eV", "methods_and_checks": ["Plane-wave PAW DFT in VASP 6.6.1, as the difference of total energies with and without a core hole, corrected on a surface for the hole's periodic images. Each functional takes the same structure, which r²SCAN+rVV10 in our DFT code relaxed, mostly from a learned potential's proposal. Each element's binding energies are tied to one measured line, so the functionals' agreement on their size shows little, and it's their changes between members that test them. The runs have a frozen core, and on our test molecules r²SCAN's 2p shifts of Al, Si, P and S were on average 6 to 7% larger than all-electron PySCF's, by up to 0.6 eV, and some metals' were off by as large a share or more. A small shift whose initial- and final-state parts nearly cancel can be off by a larger one. A member with unlike atoms of an element gives the sort that its note names. Unless the quantity names an element, that atom can be of another element from one member to the next, as the one that binds comes first. Outside metals each face has its own zero, its vacuum level, so a change of binding energy between faces includes that of their potentials, and spectra wouldn't show it as it stands. Members can differ in their site and coverage, and their own records have the known errors."], "members": [{"member": "bare monoclinic HfO₂(001)", "note": "1s of O in MeOH, bonded to H and C, and to 2 Hf of the surface; its sort is unchecked against measurements", "r²SCAN": 539.39, "HSE06": 539.41, "PBEsol": 539.41}, {"member": "fluorinated monoclinic HfO₂(001), with 7.6 bridging F per nm²", "note": "1s of O in MeOH, bonded to H and C, and to Hf of the surface; its sort is unchecked against measurements", "r²SCAN": 539.39, "HSE06": 539.43, "PBEsol": 539.38}, {"member": "aminated monoclinic HfO₂(001), with 3.8 bridging NH₂ and 3.8 bridging OH per nm²", "note": "1s of O in MeOH, bonded to H and C, and to Hf of the surface; its sort is unchecked against measurements", "r²SCAN": 538.15, "HSE06": 538.16, "PBEsol": 538.14}, {"member": "hydroxylated monoclinic HfO₂(001), with 7.6 bridging OH per nm²", "note": "1s of O in MeOH, bonded to H and C, and to Hf of the surface; its sort is unchecked against measurements", "r²SCAN": 538.76, "HSE06": 538.79, "PBEsol": 538.74}], "agreement": {"margin": 0.1, "all methods": {"on_each_member's_sign": {"agree": 4, "disagree": 0}, "on_each_pair's_order": {"agree": 5, "disagree": 0, "too_close_to_tell": 1}}, "HSE06 against r²SCAN": {"on_each_member's_sign": {"agree": 4, "disagree": 0}, "on_each_pair's_order": {"agree": 5, "disagree": 0, "too_close_to_tell": 1}, "mean_difference": 0.025, "mean_absolute_difference_as_percent_of_the_mean_size": 0.0, "mean_absolute_difference_in_changes_between_members_as_percent_of_their_mean_size": 2.3}, "PBEsol against r²SCAN": {"on_each_member's_sign": {"agree": 4, "disagree": 0}, "on_each_pair's_order": {"agree": 5, "disagree": 0, "too_close_to_tell": 1}, "mean_difference": -0.005, "mean_absolute_difference_as_percent_of_the_mean_size": 0.0, "mean_absolute_difference_in_changes_between_members_as_percent_of_their_mean_size": 2.8}}}, {"quantity": "shift from free MeOH's O bonded to H and C, in eV", "methods_and_checks": ["Plane-wave PAW DFT in VASP 6.6.1, as the difference of total energies with and without a core hole, corrected on a surface for the hole's periodic images. Each functional takes the same structure, which r²SCAN+rVV10 in our DFT code relaxed, mostly from a learned potential's proposal. Each element's binding energies are tied to one measured line, so the functionals' agreement on their size shows little, and it's their changes between members that test them. The runs have a frozen core, and on our test molecules r²SCAN's 2p shifts of Al, Si, P and S were on average 6 to 7% larger than all-electron PySCF's, by up to 0.6 eV, and some metals' were off by as large a share or more. A small shift whose initial- and final-state parts nearly cancel can be off by a larger one. A member with unlike atoms of an element gives the sort that its note names. Unless the quantity names an element, that atom can be of another element from one member to the next, as the one that binds comes first. Outside metals each face has its own zero, its vacuum level, so a change of binding energy between faces includes that of their potentials, and spectra wouldn't show it as it stands. Members can differ in their site and coverage, and their own records have the known errors."], "members": [{"member": "bare monoclinic HfO₂(001)", "note": "1s of O in MeOH, bonded to H and C, and to 2 Hf of the surface; counted from free MeOH's O bonded to H and C; its sort is unchecked against measurements", "r²SCAN": 0.29, "HSE06": 0.31, "PBEsol": 0.23}, {"member": "fluorinated monoclinic HfO₂(001), with 7.6 bridging F per nm²", "note": "1s of O in MeOH, bonded to H and C, and to Hf of the surface; counted from free MeOH's O bonded to H and C; its sort is unchecked against measurements", "r²SCAN": 0.29, "HSE06": 0.33, "PBEsol": 0.2}, {"member": "aminated monoclinic HfO₂(001), with 3.8 bridging NH₂ and 3.8 bridging OH per nm²", "note": "1s of O in MeOH, bonded to H and C, and to Hf of the surface; counted from free MeOH's O bonded to H and C; its sort is unchecked against measurements", "r²SCAN": -0.95, "HSE06": -0.94, "PBEsol": -1.04}, {"member": "hydroxylated monoclinic HfO₂(001), with 7.6 bridging OH per nm²", "note": "1s of O in MeOH, bonded to H and C, and to Hf of the surface; counted from free MeOH's O bonded to H and C; its sort is unchecked against measurements", "r²SCAN": -0.34, "HSE06": -0.31, "PBEsol": -0.44}], "agreement": {"margin": 0.1, "all methods": {"on_each_member's_sign": {"agree": 4, "disagree": 0}, "on_each_pair's_order": {"agree": 5, "disagree": 0, "too_close_to_tell": 1}}, "HSE06 against r²SCAN": {"on_each_member's_sign": {"agree": 4, "disagree": 0}, "on_each_pair's_order": {"agree": 5, "disagree": 0, "too_close_to_tell": 1}, "mean_difference": 0.025, "mean_absolute_difference_as_percent_of_the_mean_size": 5.3, "mean_absolute_difference_in_changes_between_members_as_percent_of_their_mean_size": 2.3}, "PBEsol against r²SCAN": {"on_each_member's_sign": {"agree": 4, "disagree": 0}, "on_each_pair's_order": {"agree": 5, "disagree": 0, "too_close_to_tell": 1}, "mean_difference": -0.085, "mean_absolute_difference_as_percent_of_the_mean_size": 18.2, "mean_absolute_difference_in_changes_between_members_as_percent_of_their_mean_size": 2.8}}}, {"quantity": "C 1s binding energy from the clean face's vacuum level, in eV", "methods_and_checks": ["Plane-wave PAW DFT in VASP 6.6.1, as the difference of total energies with and without a core hole, corrected on a surface for the hole's periodic images. Each functional takes the same structure, which r²SCAN+rVV10 in our DFT code relaxed, mostly from a learned potential's proposal. Each element's binding energies are tied to one measured line, so the functionals' agreement on their size shows little, and it's their changes between members that test them. The runs have a frozen core, and on our test molecules r²SCAN's 2p shifts of Al, Si, P and S were on average 6 to 7% larger than all-electron PySCF's, by up to 0.6 eV, and some metals' were off by as large a share or more. A small shift whose initial- and final-state parts nearly cancel can be off by a larger one. A member with unlike atoms of an element gives the sort that its note names. Unless the quantity names an element, that atom can be of another element from one member to the next, as the one that binds comes first. Outside metals each face has its own zero, its vacuum level, so a change of binding energy between faces includes that of their potentials, and spectra wouldn't show it as it stands. Members can differ in their site and coverage, and their own records have the known errors."], "members": [{"member": "bare monoclinic HfO₂(001)", "note": "1s of C in MeOH, bonded to 3 H and O; its sort is unchecked against measurements", "r²SCAN": 292.52, "HSE06": 292.58, "PBEsol": 292.4}, {"member": "fluorinated monoclinic HfO₂(001), with 7.6 bridging F per nm²", "note": "1s of C in MeOH, bonded to 3 H and O; its sort is unchecked against measurements", "r²SCAN": 292.48, "HSE06": 292.54, "PBEsol": 292.35}, {"member": "aminated monoclinic HfO₂(001), with 3.8 bridging NH₂ and 3.8 bridging OH per nm²", "note": "1s of C in MeOH, bonded to 3 H and O; its sort is unchecked against measurements", "r²SCAN": 291.81, "HSE06": 291.87, "PBEsol": 291.68}, {"member": "hydroxylated monoclinic HfO₂(001), with 7.6 bridging OH per nm²", "note": "1s of C in MeOH, bonded to 3 H and O; its sort is unchecked against measurements", "r²SCAN": 292.15, "HSE06": 292.22, "PBEsol": 292.02}], "agreement": {"margin": 0.1, "all methods": {"on_each_member's_sign": {"agree": 4, "disagree": 0}, "on_each_pair's_order": {"agree": 5, "disagree": 0, "too_close_to_tell": 1}}, "HSE06 against r²SCAN": {"on_each_member's_sign": {"agree": 4, "disagree": 0}, "on_each_pair's_order": {"agree": 5, "disagree": 0, "too_close_to_tell": 1}, "mean_difference": 0.0625, "mean_absolute_difference_as_percent_of_the_mean_size": 0.0, "mean_absolute_difference_in_changes_between_members_as_percent_of_their_mean_size": 1.2}, "PBEsol against r²SCAN": {"on_each_member's_sign": {"agree": 4, "disagree": 0}, "on_each_pair's_order": {"agree": 5, "disagree": 0, "too_close_to_tell": 1}, "mean_difference": -0.127, "mean_absolute_difference_as_percent_of_the_mean_size": 0.0, "mean_absolute_difference_in_changes_between_members_as_percent_of_their_mean_size": 1.2}}}, {"quantity": "shift from free MeOH's C bonded to 3 H and O, in eV", "methods_and_checks": ["Plane-wave PAW DFT in VASP 6.6.1, as the difference of total energies with and without a core hole, corrected on a surface for the hole's periodic images. Each functional takes the same structure, which r²SCAN+rVV10 in our DFT code relaxed, mostly from a learned potential's proposal. Each element's binding energies are tied to one measured line, so the functionals' agreement on their size shows little, and it's their changes between members that test them. The runs have a frozen core, and on our test molecules r²SCAN's 2p shifts of Al, Si, P and S were on average 6 to 7% larger than all-electron PySCF's, by up to 0.6 eV, and some metals' were off by as large a share or more. A small shift whose initial- and final-state parts nearly cancel can be off by a larger one. A member with unlike atoms of an element gives the sort that its note names. Unless the quantity names an element, that atom can be of another element from one member to the next, as the one that binds comes first. Outside metals each face has its own zero, its vacuum level, so a change of binding energy between faces includes that of their potentials, and spectra wouldn't show it as it stands. Members can differ in their site and coverage, and their own records have the known errors."], "members": [{"member": "bare monoclinic HfO₂(001)", "note": "1s of C in MeOH, bonded to 3 H and O; counted from free MeOH's C bonded to 3 H and O; its sort is unchecked against measurements", "r²SCAN": 0.02, "HSE06": 0.06, "PBEsol": -0.08}, {"member": "fluorinated monoclinic HfO₂(001), with 7.6 bridging F per nm²", "note": "1s of C in MeOH, bonded to 3 H and O; counted from free MeOH's C bonded to 3 H and O; its sort is unchecked against measurements", "r²SCAN": -0.02, "HSE06": 0.01, "PBEsol": -0.13}, {"member": "aminated monoclinic HfO₂(001), with 3.8 bridging NH₂ and 3.8 bridging OH per nm²", "note": "1s of C in MeOH, bonded to 3 H and O; counted from free MeOH's C bonded to 3 H and O; its sort is unchecked against measurements", "r²SCAN": -0.69, "HSE06": -0.65, "PBEsol": -0.8}, {"member": "hydroxylated monoclinic HfO₂(001), with 7.6 bridging OH per nm²", "note": "1s of C in MeOH, bonded to 3 H and O; counted from free MeOH's C bonded to 3 H and O; its sort is unchecked against measurements", "r²SCAN": -0.35, "HSE06": -0.3, "PBEsol": -0.46}], "agreement": {"margin": 0.1, "all methods": {"on_each_member's_sign": {"agree": 2, "disagree": 0, "too_close_to_tell": 2}, "on_each_pair's_order": {"agree": 5, "disagree": 0, "too_close_to_tell": 1}}, "HSE06 against r²SCAN": {"on_each_member's_sign": {"agree": 2, "disagree": 0, "too_close_to_tell": 2}, "on_each_pair's_order": {"agree": 5, "disagree": 0, "too_close_to_tell": 1}, "mean_difference": 0.04, "mean_absolute_difference_as_percent_of_the_mean_size": 14.8, "mean_absolute_difference_in_changes_between_members_as_percent_of_their_mean_size": 2.4}, "PBEsol against r²SCAN": {"on_each_member's_sign": {"agree": 2, "disagree": 0, "too_close_to_tell": 2}, "on_each_pair's_order": {"agree": 5, "disagree": 0, "too_close_to_tell": 1}, "mean_difference": -0.108, "mean_absolute_difference_as_percent_of_the_mean_size": 39.8, "mean_absolute_difference_in_changes_between_members_as_percent_of_their_mean_size": 1.2}}}, {"quantity": "shift from the substrate's own line, of a surface atom that the species has changed, in eV", "methods_and_checks": ["Plane-wave PAW DFT in VASP 6.6.1, as the difference of total energies with and without a core hole, corrected on a surface for the hole's periodic images. Each functional takes the same structure, which r²SCAN+rVV10 in our DFT code relaxed, mostly from a learned potential's proposal. Each element's binding energies are tied to one measured line, so the functionals' agreement on their size shows little, and it's their changes between members that test them. The runs have a frozen core, and on our test molecules r²SCAN's 2p shifts of Al, Si, P and S were on average 6 to 7% larger than all-electron PySCF's, by up to 0.6 eV, and some metals' were off by as large a share or more. A small shift whose initial- and final-state parts nearly cancel can be off by a larger one. A member with unlike atoms of an element gives the sort that its note names. Unless the quantity names an element, that atom can be of another element from one member to the next, as the one that binds comes first. Outside metals each face has its own zero, its vacuum level, so a change of binding energy between faces includes that of their potentials, and spectra wouldn't show it as it stands. Members can differ in their site and coverage, and their own records have the known errors."], "members": [{"member": "bare monoclinic HfO₂(001)", "note": "4f7/2 of surface Hf bonded to 5 O, and to O of the species; its sort is unchecked against measurements", "r²SCAN": 0.11, "HSE06": 0.13, "PBEsol": 0.12}, {"member": "fluorinated monoclinic HfO₂(001), with 7.6 bridging F per nm²", "note": "4f7/2 of surface Hf bonded to 4 O and 2 F, and to O of the species; its sort is unchecked against measurements", "r²SCAN": 0.15, "HSE06": 0.16, "PBEsol": 0.15}, {"member": "aminated monoclinic HfO₂(001), with 3.8 bridging NH₂ and 3.8 bridging OH per nm²", "note": "4f7/2 of surface Hf bonded to 5 O and N, and to O of the species; its sort is unchecked against measurements", "r²SCAN": -0.14, "HSE06": -0.14, "PBEsol": -0.13}, {"member": "hydroxylated monoclinic HfO₂(001), with 7.6 bridging OH per nm²", "note": "4f7/2 of surface Hf bonded to 6 O, and to O of the species; its sort is unchecked against measurements", "r²SCAN": 0.06, "HSE06": 0.07, "PBEsol": 0.06}], "agreement": {"margin": 0.1, "all methods": {"on_each_member's_sign": {"agree": 3, "disagree": 0, "too_close_to_tell": 1}, "on_each_pair's_order": {"agree": 3, "disagree": 0, "too_close_to_tell": 3}}, "HSE06 against r²SCAN": {"on_each_member's_sign": {"agree": 3, "disagree": 0, "too_close_to_tell": 1}, "on_each_pair's_order": {"agree": 3, "disagree": 0, "too_close_to_tell": 3}, "mean_difference": 0.01, "mean_absolute_difference_as_percent_of_the_mean_size": 8.7, "mean_absolute_difference_in_changes_between_members_as_percent_of_their_mean_size": 6.5}, "PBEsol against r²SCAN": {"on_each_member's_sign": {"agree": 3, "disagree": 0, "too_close_to_tell": 1}, "on_each_pair's_order": {"agree": 3, "disagree": 0, "too_close_to_tell": 3}, "mean_difference": 0.005, "mean_absolute_difference_as_percent_of_the_mean_size": 4.3, "mean_absolute_difference_in_changes_between_members_as_percent_of_their_mean_size": 4.3}}}]}